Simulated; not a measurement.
{"formula": "ZrNiSn", "space_group": "F-43m", "property": "point defect", "of": {"defect": "C on Sn's site"}, "method": {"name": "HSE06 supercell at one k-point, with the atoms held where r²SCAN left them after a search in PBEsol, and corrected for its size", "program": "VASP 6.6.1, with our DFT code for the band gap and the permittivities, and pydefect 0.10.1 for the correction"}, "notes": ["VASP then ran HSE06 on three of the defect's structures and on the perfect cell, with the atoms held. Those are the states that were stable in r²SCAN or might become so, and the hybrid hasn't tested any other charge. The valence-band top is the perfect cell's highest level, moved by r²SCAN's step from its k-point to the true top, and the gap of 0.6 eV is HSE06's by our DFT code. These values leave out spin–orbit coupling, which hardly changes the ground state's gap.", "An electron that might trap itself beside it wasn't sought. Only the nearest neighbours are listed, so longer bonds may be left out.", "The remaining notes are on the crystal's structure and ground state.", "In an intermetallic compound, boride, carbide or silicide of a transition metal, the gap in r²SCAN can be too wide as well as too narrow."], "caution": "The crystal's structure or ground state is in some doubt; see the notes after the results.", "values": {"host_band_gap_eV": 0.58, "stable_charges": [0], "transition_levels": []}, "structure": {"cell": {"a": 6.114}, "sites": [["Zr", "4a", 0, 0, 0], ["Ni", "4c", 0.25, 0.25, 0.25], ["Sn", "4b", 0.5, 0.5, 0.5]], "relaxed_in": "r²SCAN", "starting_structure": "a calculated one from the Materials Project"}, "ground_state": {"method": "r²SCAN", "program": "our DFT code", "energy_above_hull_meV_per_atom": 0, "magnetic_order": "none"}, "notes_on_the_results": {"notes": ["Charges from +2 to −2 were calculated, in a supercell of 48 atoms whose images lie 10.6 Å apart. There, at one mean-value k-point, away from Γ, VASP relaxed 18 defect structures with PBEsol, and then, with r²SCAN, the best at each charge that the defect held. A relaxation stops, often at its first step in the second functional, once it is predicted to gain under 4 meV more in the first or 8 meV in the second, and that gain is counted. One that runs out of steps may have up to 50 meV left. The size correction (after Kumagai and Oba) uses a static permittivity of 25.", "The defect is neutral at every Fermi level, with no level found in the gap. No positive state was found to be stable in the gap (though the crossing (+1/0) lies only 0.01 eV inside the valence band). No negative state was found to be stable in the gap.", "Counting from the valence-band top, the study from r²SCAN's energies, in the same gap, has no level in the gap.", "At a charge of 0, it has 3 Ni at 2.36 to 2.42 Å and 6 Zr at 2.68 to 3.19 Å, where Sn had 4 Ni at 2.65 Å and 6 Zr at 3.06 Å (of which 1 Ni is now 3.04 Å away), and lies 0.4 Å off the site.", "The remaining notes are on the crystal's structure and ground state.", "Learned potentials relaxed some other structures of this formula and put them higher, and DFT didn't calculate them, so one may still be lower."], "on_the_method": {"known_error": "This sort of defect wasn't checked systematically, but donors' levels deeper than 0.1 eV were 0.3 eV from measured ones on average, and anion vacancies' 0.5 eV."}}, "run_times": {"this_property": ["Our DFT code, r²SCAN single point (3 atoms, 6×6×6 k-mesh): 6 s on 4 vCPUs (Intel Xeon Platinum 8259CL).", "Our DFT code, HSE06 single point with band energies (3 atoms, 7×7×7 k-mesh, bands at 2 k-points): 11 s on 16 vCPUs (AMD EPYC).", "Our DFT code, r²SCAN single point with band energies (3 atoms, 7×7×7 k-mesh, bands at 4 k-points): 3 s on 4 vCPUs (AMD EPYC 9R45).", "Our DFT code, r²SCAN DFPT Γ-point phonons, permittivity and Born charges with their ground state (3 atoms, 7×7×7 k-mesh, further k-points of its own for the field's response): 17 s on 4 vCPUs (Intel Xeon Platinum 8488C).", "pydefect, finite-size charge corrections, 19 runs: 2 to 3 s each on 4 vCPUs (Intel Xeon), summing to 40 s.", "Its runs, timed or not, include those on the perfect crystal, and the semilocal search for the defect's structures."]}}